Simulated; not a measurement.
{"title": "Selective deposition: binding and first reactions of SiH₂(NEt₂)₂ [bis(diethylamino)silane] on bare Mo(110)", "notation": "A star marks what is bound to the surface. NEt₂ is diethylamido.", "series": [{"series": "Selective deposition: SiH₂(NEt₂)₂ [bis(diethylamino)silane] on each surface", "what_changes": "the surface"}, {"series": "Selective deposition: each precursor on bare Mo(110)", "what_changes": "the precursor"}], "method": {"slab": "The slab was cut from the bulk crystal, with 4 atomic layers. The lowest 2 are held at the bulk's places. For this record DFT relaxed all but the 32 held atoms of the slab's 64 (Mo₆₄), in a periodic cell of 10.89 by 10.89 Å at 109° (1.12 nm²) that is 30 Å high.", "dft": "Plane-wave PAW DFT, with a cutoff of 510 eV (around which the plane waves fade out), a 3×3 mesh of k-points centred on Γ, Gaussian smearing of 0.2 eV and a dipole correction. Each gas is one molecule in a box, at the same cutoff. Structures were converged on r²SCAN+rVV10's own forces, to 0.03 eV/Å unless a doubt says otherwise, by our optimiser, in which a learned potential only chooses the next point. Each energy is then a single point with a search for lower electronic states, magnetic ones included. The values in optB88-vdW, rev-vdW-DF2 and RPBE are such single points on r²SCAN+rVV10's structures, and not those methods' own minima or saddles. RPBE has no dispersion term, so can put a state that dispersion binds, as it does a large adsorbed molecule, far too high.", "search_for_poses": "Poses of the whole molecule were proposed by the learned potential PET-MAD-S 1.6.0 and another learned potential, from 240 starts and by brief heating. DFT relaxed 6 of the lowest. The bound state is the lowest that stayed whole, of those and of the reactions' own starts, and a lower one may exist.", "search_for_reactions": "The sorts of reaction were chosen by rule, from the molecule's groups and the face's sites. Each was searched with the potential PET-MAD (PET-MAD-S 1.6, learned from r²SCAN without spin), with D3(BJ) added, from many docked starts at a few sites of each kind and from the lowest poses, by climbing from half-made bonds and by driving them. DFT followed the likeliest paths of the likeliest sorts, going by their tops and by how firmly their products are held. A product is its own path's, and a lower one may lie at another site. A saddle has a negative curvature in DFT, and was followed down on both sides. No barrier was searched for between the gas, the bound state and a path's own start. A lower path, or another reaction altogether, may exist.", "warnings": "The optimiser's points go through the program's interface for dynamics, which can warn of a trajectory's energy whenever the search jumps to an unrelated structure. A real change of electronic state at a given structure shows against its single point, and is then listed as a doubt.", "states": "All of these are r²SCAN+rVV10's, unless a key names another method. An atom's number is its place in the cell, and a bonded neighbour is any atom within about 1.3 times the sum of the covalent radii, which at a saddle can be a mere contact. Energies count from the surface before the step, with any arriving gas far away. An imaginary wavenumber is from DFT's curvature along a direction that the optimiser's model gave, so its size is a lower limit. Where a molecule has no bound empty level, its LUMO is a state of its box. A d band's centre is taken from 10 eV below the Fermi level to 5 eV above. The dipole is the whole cell's, and is positive where its positive end is on top. Positions are those of the molecule and the atoms that hold it, with the vacuum along +z."}, "known_errors": ["This method's transition states missed our check against measurements: r²SCAN+rVV10 put 18 of 19, mostly of small molecules on silicon and metals, lower against the gas than experiments do, and was off by 0.38 eV on average (76% of their mean size, or 3.7 decades in a rate at 250 °C), and rev-vdW-DF2 by 0.30 eV (59%). A second check judged r²SCAN+rVV10's mean errors by pass marks that we fixed beforehand. Its measurements are mostly of small molecules, and its desorptions mostly of weakly bound ones, near 200 K. The 55 free-energy barriers to desorption from metals were 22% off, mostly too high, which passes, but is no better than guessing one value for all (rev-vdW-DF2 was 30% off, mostly too low, and misses). Without Au and Ag r²SCAN+rVV10's error is 32%, which would miss. The 31 on bare oxides and graphite were 18% off, which passes (rev-vdW-DF2 was 29% off, and misses). The 20 prefactors of desorption were 1.5 decades off, mostly too high, which only just passes, but is no better than guessing one value for all. The 16 free-energy barriers to a first reaction on metals were 26% off, mostly too low, which misses (rev-vdW-DF2 was 26% off, mostly too low, and misses). The 14 free-energy barriers to a layer's decomposition on metals were 51% off, mostly too high, which misses, and is no better than guessing one value for all (rev-vdW-DF2 was 50% off, and misses). The worst was four times too high, in a perfect layer that left its fragments no free site, and 3 more layers gave no value. The 10 chances that a precursor reacts at a collision were 4.2 decades off, too high in 8, which misses, and is no better than guessing one value for all (rev-vdW-DF2 was 4.0 decades off, too high in 8, and misses). About half of those references are our estimates from the dose that saturates a face, whereas the calculation is for its best site. The 12 chances that H₂ or CH₄ reacts at a collision with a metal were 1.6 decades off, too high in 12, which passes (rev-vdW-DF2 was 1.0 decades off, too high in 10, and passes). The 43 full layers' densities were 27% off, which misses. On metals the outcome was right for 42 of 43 molecules that react on heating, and 18 of 27 that leave whole, which misses. Another 5 of its slowest cases hadn't ended. No rate was checked for a precursor of Mo, Ru or Hf, on a native oxide, or for any precursor on a layer.", "In r²SCAN+rVV10, 39 bound states moved by 0.02 eV on average (1% of the binding), and by 0.2 eV at most. The tops of 34 fastest reactions moved by 0.11 eV (11% of the barrier): four were lower by 0.1 to 0.5 eV, and three were higher, the worst by 0.8 and 1.2 eV. Once a slower reaction's top fell by 0.5 eV, which made it the fastest. Both searches share their potentials and their rules for sites, so they can miss the same path.", "Outside the rates, energies are electronic ones, extrapolated to no smearing, with no zero-point, thermal or entropy terms and no spin–orbit coupling. They hold for this slab and coverage, and the slab's size wasn't varied for this case.", "The face is one ideal slab, without steps, defects or impurities other than any that its description names, and it carries one such molecule in each cell.", "These are calculated steps on ideal slabs, and no forecast of whether or where a film grows, even where the methods agree. A rule that we built on such steps called 22 of 50 published cases of selective deposition rightly (44%), where always saying “no selectivity” gets 25."], "doubts": ["Some of these results are doubtful; see the notes after them."], "binding": {"value": {"quantity": "adsorption energy, which is negative where it binds. With its sign turned it's the barrier to desorption, if none lies in the way of adsorption", "eV": {"r²SCAN+rVV10": -3.65, "optB88-vdW": -3.2, "rev-vdW-DF2": -3.24, "RPBE": -1.11}, "agreement": "The slab's 3 methods with dispersion agree on the sign, and span 0.45 eV, or 12% of r²SCAN+rVV10's value. RPBE, without dispersion, has the same sign as r²SCAN+rVV10."}, "relaxed_poses_above_the_lowest_in_r²SCAN+rVV10_eV": "0.00, 0.01, 0.02, 0.02 (it reacted), 0.11, 0.12. These are the relaxations' own energies, before any search for a lower magnetic state.", "held_by": "3 bonds between its Si and the face's Mo, 2 bonds between its H and the face's Mo and 1 bond between its N and the face's Mo", "shortest_distances_Å": {"its Si to the face's Mo": 2.53, "its H to the face's Mo": 1.82, "its N to the face's Mo": 2.37}, "its_most_stretched_bond": "Si–H, by 13%", "states": {"the surface alone": {"bonded_neighbours_Å": {"Mo52": "10 Mo at 2.65 to 3.14", "Mo53": "10 Mo at 2.65 to 3.14"}, "bader_charges_e": {"Mo52": -0.07, "Mo53": -0.07}, "work_function_eV": 4.74, "d_band_centres_from_the_fermi_level_eV": {"Mo52": -0.34, "Mo53": -0.34}, "dipole_e_Å": 0.08}, "the free molecule": {"bonded_neighbours_Å": {"Si65": "H66 1.49, H67 1.49, N70 1.71, N85 1.71"}, "bader_charges_e": {"Si65": 3.02}, "homo_lumo_gap_eV": {"r²SCAN+rVV10": 4.79}}, "the bound molecule": {"bonded_neighbours_Å": {"Mo52": "H66 1.83, Si65 2.53, 10 Mo at 2.70 to 3.17", "Mo53": "H67 1.82, Si65 2.54, 10 Mo at 2.69 to 3.17", "Si65": "H67 1.68, H66 1.68, N85 1.74, N70 1.85, Mo52 2.53, Mo53 2.54, Mo56 3.14"}, "bader_charges_e": {"Mo52": 0.13, "Mo53": 0.14, "Si65": 2.13, "sum over the atoms from the gas": -0.65}, "work_function_eV": 3.48, "dipole_e_Å": 0.84}}, "vibrations": {"method": "r²SCAN+rVV10, harmonic, with imaginary wavenumbers written as negative", "moving_atoms": "C8H22N2Si", "zero_point_energy_less_the_reactants_eV": -0.04, "wavenumbers_per_cm": [3118, 3116, 3111, 3103, 3093, 3073, 3060, 3055, 3042, 3033, 3029, 3018, 3015, 2995, 2973, 2970, 2961, 2957, 2924, 2883, 1605, 1565, 1502, 1493, 1485, 1481, 1479, 1477, 1470, 1467, 1460, 1453, 1451, 1431, 1398, 1388, 1384, 1378, 1372, 1370, 1365, 1359, 1351, 1322, 1314, 1298, 1221, 1212, 1189, 1184, 1155, 1129, 1107, 1107, 1092, 1073, 1067, 1049, 1037, 1012, 930, 924, 909, 858, 797, 786, 776, 768, 664, 648, 624, 594, 536, 467, 422, 398, 390, 351, 332, 316, 299, 275, 233, 231, 208, 187, 174, 171, 170, 156, 136, 108, 103, 88, 78, 58, 56, 37, 27]}, "positions_Å": "Mo49 14.46 5.19 12.70; Mo52 15.43 2.55 12.62; Mo53 17.27 5.13 12.61; Mo56 18.19 2.54 12.62; Si65 16.19 3.95 14.59; H66 15.23 2.57 14.43; H67 17.18 5.29 14.42; C68 13.74 4.18 17.22; C69 13.59 4.36 15.72; N70 14.75 5.01 15.04; C71 15.11 6.27 15.75; C72 13.98 7.27 15.91; H73 14.69 3.72 17.48; H74 13.65 5.12 17.77; H75 12.94 3.52 17.57; H76 13.45 3.39 15.24; H77 12.69 4.94 15.50; H78 15.52 6.03 16.73; H79 15.92 6.74 15.18; H80 13.22 6.94 16.62; H81 13.45 7.44 14.95; H82 14.38 8.23 16.24; C83 17.29 0.81 16.26; C84 16.64 2.12 16.66; N85 17.10 3.30 15.92; C86 18.16 4.06 16.58; C87 19.47 3.30 16.74; H88 18.38 0.83 16.33; H89 17.04 0.57 15.22; H90 16.91 0.00 16.89; H91 15.56 2.01 16.53; H92 16.80 2.31 17.73; H93 18.35 4.96 15.98; H94 17.81 4.40 17.56; H95 19.38 2.46 17.44; H96 19.81 2.92 15.78; H97 20.24 3.97 17.13"}, "reactions": [{"sort": "scission of its Si–H bond", "equation": "SiH₂(NEt₂)₂ → SiH(NEt₂)₂* + H*", "reacting_bonds": {"where_the_path's_search_began": "with only the ligand brought to a Mo atom bonded to ten Mo", "bonds_to_break": ["Si65–H67"], "pairs_that_the_search_drew_together": ["H67–Mo49"]}, "outcome": "No barrier was found along this path. DFT followed it downhill to the reacted state. It starts 0.48 eV below the reactants apart, with the gas's nearest atom 3.7 Å from one of the surface's.", "doubts": ["Some of these results are doubtful; see the notes after them."], "values": [{"quantity": "reaction energy with all the products on the surface, from the reactants apart", "eV": {"r²SCAN+rVV10": -3.77, "optB88-vdW": -3.28, "rev-vdW-DF2": -3.36, "RPBE": -1.22}, "agreement": "The slab's 3 methods with dispersion agree on the sign, and span 0.49 eV, or 13% of r²SCAN+rVV10's value. RPBE, without dispersion, has the same sign as r²SCAN+rVV10."}], "states": [{"state": "the path's start", "is": "no minimum, but the point from which DFT's free relaxation began, as the potential's search placed it", "energy_eV": -0.48, "lengths_Å": {"Si65–H67": 1.49, "H67–Mo49": 3.94}}, {"state": "the path's end", "is": "a minimum", "energy_eV": -3.77, "lengths_Å": {"Si65–H67": 2.9, "H67–Mo49": 1.9}, "bonded_neighbours_Å": {"Mo49": "H67 1.90, Si65 2.53, 10 Mo at 2.68 to 3.16", "Si65": "H66 1.69, N85 1.74, N70 1.82, Mo50 2.52, Mo49 2.53", "H67": "Mo49 1.90, Mo52 2.01, Mo53 2.06"}, "bader_charges_e": {"Mo49": 0.17, "Si65": 1.79, "H67": -0.48, "sum over the atoms from the gas": -0.88}, "work_function_eV": 3.42, "dipole_e_Å": 0.87, "other_bonds_since_the_reactants": "Mo49–Si65, Mo50–Si65, Mo50–H66, Mo52–H67, Mo53–H67 and Mo54–N70 formed"}], "positions_Å": {"the path's end": "Mo49 3.65 5.13 12.63; Mo50 2.66 7.75 12.63; Mo52 4.56 2.55 12.61; Mo53 6.39 5.11 12.61; Mo54 5.46 7.72 12.67; Si65 3.69 6.65 14.65; H66 2.66 7.97 14.46; H67 4.91 4.19 13.71; C68 4.61 8.92 17.12; C69 5.02 8.91 15.66; N70 5.21 7.56 15.05; C71 6.32 6.82 15.70; C72 7.63 7.57 15.77; H73 3.67 8.39 17.26; H74 5.37 8.46 17.76; H75 4.48 9.95 17.45; H76 4.25 9.42 15.07; H77 5.95 9.48 15.51; H78 6.03 6.52 16.72; H79 6.46 5.89 15.13; H80 7.65 8.31 16.57; H81 7.82 8.16 14.84; H82 8.46 6.88 15.90; C83 0.61 6.51 16.80; C84 1.55 5.61 16.01; N85 2.94 6.04 16.11; C86 3.63 5.46 17.26; C87 4.24 4.09 17.00; H88 0.60 7.52 16.37; H89 0.90 6.58 17.85; H90 -0.41 6.11 16.75; H91 1.46 4.56 16.33; H92 1.24 5.63 14.95; H93 4.39 6.15 17.62; H94 2.90 5.39 18.07; H95 3.49 3.40 16.60; H96 5.04 4.15 16.26; H97 4.65 3.66 17.91"}, "notes_on_the_results": {"doubts": ["In the path's start the molecule comes within 2.9 Å of its periodic image, so the values are those of a crowded layer."]}}, {"sort": "scission of one of its C–H bonds", "equation": "SiH₂(NEt₂)₂ → C₈H₂₁N₂Si* + H*, by C–H scission", "reacting_bonds": {"where_the_path's_search_began": "at a C bonded to one C and three H, over one Mo atom", "bonds_to_break": ["C87–H97"], "pairs_that_the_search_drew_together": ["H97–Mo62", "C87–Mo62"]}, "outcome": "One saddle was found on the path.", "values": [{"quantity": "barrier, from the bound molecule to the highest saddle", "eV": {"r²SCAN+rVV10": 0.7, "optB88-vdW": 0.77, "rev-vdW-DF2": 0.66, "RPBE": 0.7}, "agreement": "The slab's 3 methods with dispersion span 0.11 eV, or 16% of r²SCAN+rVV10's value."}, {"quantity": "energy of the highest saddle, from the reactants apart", "eV": {"r²SCAN+rVV10": -2.95, "optB88-vdW": -2.43, "rev-vdW-DF2": -2.58, "RPBE": -0.4}, "agreement": "The slab's 3 methods with dispersion agree on the sign, and span 0.52 eV, or 18% of r²SCAN+rVV10's value. RPBE, without dispersion, has the same sign as r²SCAN+rVV10."}, {"quantity": "reaction energy with all the products on the surface, from the reactants apart", "eV": {"r²SCAN+rVV10": -4.19, "optB88-vdW": -3.54, "rev-vdW-DF2": -3.69, "RPBE": -1.42}, "agreement": "The slab's 3 methods with dispersion agree on the sign, and span 0.65 eV, or 16% of r²SCAN+rVV10's value. RPBE, without dispersion, has the same sign as r²SCAN+rVV10."}], "states": [{"state": "the saddle", "is": "a saddle", "energy_eV": -2.95, "lengths_Å": {"C87–H97": 1.53, "H97–Mo62": 1.83, "C87–Mo62": 2.4}, "imaginary_wavenumber_per_cm": 1173, "bonded_neighbours_Å": {"Mo62": "H97 1.83, C87 2.40, 10 Mo at 2.68 to 3.18", "C87": "H95 1.09, H96 1.09, C86 1.52, Mo62 2.40", "H97": "Mo62 1.83"}, "bader_charges_e": {"Mo62": 0.24, "C87": -0.24, "H97": -0.16, "sum over the atoms from the gas": -1.01}, "work_function_eV": 3.62, "dipole_e_Å": 0.74, "other_bonds_since_the_reactants": "Mo49–Si65, Mo49–H67, Mo50–N85, Mo54–Si65 and Mo54–H66 formed"}, {"state": "the path's end", "is": "a minimum", "energy_eV": -4.19, "lengths_Å": {"C87–H97": 3.14, "H97–Mo62": 2.03, "C87–Mo62": 2.38}, "bonded_neighbours_Å": {"Mo62": "H97 2.03, H96 2.10, C87 2.38, 10 Mo at 2.65 to 3.20", "C87": "H95 1.10, H96 1.13, C86 1.53, Mo61 2.31, Mo62 2.38", "H97": "Mo63 1.92, Mo51 2.03, Mo62 2.03"}, "bader_charges_e": {"Mo62": 0.31, "C87": -0.42, "H97": -0.5, "sum over the atoms from the gas": -1.57}, "work_function_eV": 3.59, "dipole_e_Å": 0.77, "other_bonds_since_the_reactants": "Mo49–Si65, Mo49–H67, Mo50–N85, Mo51–H97, Mo53–Si65, Mo54–Si65, Mo54–H66, Mo61–C87 and 2 more formed"}]}], "other_sorts_that_were_searched": [{"sort": "scission of its Si–NEt₂ bond", "equation": "SiH₂(NEt₂)₂ → SiH₂(NEt₂)* + NEt₂*", "outcome": "The potential ranked it behind those above, so DFT didn't follow it."}], "rates": {"about": "Rates are by transition-state theory, from each named method's energies on r²SCAN+rVV10's structures, with a value for each temperature. The spread is the range of the methods' logarithms. rev-vdW-DF2 and optB88-vdW are close kin, so their agreement shows little. Gases are ideal, with their translation, rigid rotation, symmetry number and spin. Calculated vibrations are r²SCAN+rVV10's harmonic ones, of the whole molecule and of the surface's light atoms that it engages. A small imaginary one counts as real, and any under 50 cm⁻¹ is raised to that. Estimated vibrations come from a rule of ours, which turns a gas's rigid motions into soft vibrations and is fitted to calculated ones, so their prefactors are only typical ones. On 919 calculated states, most of them outside that fit, it misses the free energy's thermal part by 12% on average (about 13-fold in a rate at 280 °C), and by far more with bulky ligands, so it's shifted to match a like calculated state where there is one. Every site is taken to cover 0.2 nm², to match the calculated one, to ignore its neighbours and to trap each molecule that strikes it while it's empty. Desorption follows from that by detailed balance. “At once” marks a constant over kT/h, about 10¹³ s⁻¹, where this theory fails and no spread is given. A reaction's rate is how fast an unreacted site is converted for good, if that were its only reaction. A product can fall back until its by-product leaves, or until a further step uses it up, which is assumed to take a second. Only the time that a site spends unreacted is counted, so a rate can exceed that step's. A reaction with no barrier, whose product lies below the bound molecule, is taken straight from the gas, with no wait as that molecule, so its rate is an upper limit. An H atom that splits off an arriving molecule on a metal is assumed not to return. The rate includes the wait for a molecule, so it can't exceed the collisions, and methods that all reach that limit may still differ on the barrier. Tunnelling, other conformers and a weakly bound molecule's free gliding are left out, so the spread isn't the whole error. These are single steps on an ideal face, and not rates of growth.", "celsius": [150, 250, 350, 450], "gas_pressure_Pa": 10, "log10_collisions_with_a_site_per_second": [4.3, 4.2, 4.2, 4.2], "the_whole_molecule": {"vibrations": "calculated", "entropy_of_adsorption_J_per_mol_K_at_250_C_and_1_bar": -239, "desorption": {"log10_prefactor_per_second_at_250_C": 20.5, "arrhenius_activation_energy_eV_at_250_C": {"r²SCAN+rVV10": 3.63, "rev-vdW-DF2": 3.23, "optB88-vdW": 3.18}, "log10_rate_constant_per_second": {"r²SCAN+rVV10": [-22.8, -14.5, -8.9, -4.9], "rev-vdW-DF2": [-18.0, -10.6, -5.6, -2.0], "optB88-vdW": [-17.4, -10.1, -5.2, -1.7], "spread": [5.4, 4.4, 3.7, 3.2]}}, "log10_share_of_sites_taken_if_it_did_not_react": {"r²SCAN+rVV10": [0.0, 0.0, 0.0, 0.0], "rev-vdW-DF2": [0.0, 0.0, 0.0, 0.0], "optB88-vdW": [0.0, 0.0, 0.0, 0.0], "spread": [0.0, 0.0, 0.0, 0.0]}}, "reactions": [{"equation": "SiH₂(NEt₂)₂ → SiH(NEt₂)₂* + H*", "note": "No barrier was found on the path to its product, so its rate is an upper limit.", "vibrations": "calculated", "log10_chance_that_a_colliding_molecule_reacts_before_it_leaves": {"r²SCAN+rVV10": [0.0, 0.0, 0.0, 0.0], "rev-vdW-DF2": [0.0, 0.0, 0.0, 0.0], "optB88-vdW": [0.0, 0.0, 0.0, 0.0], "spread": [0.0, 0.0, 0.0, 0.0]}, "log10_rate_per_site_per_second_if_it_were_the_only_reaction": {"r²SCAN+rVV10": [4.3, 4.2, 4.2, 4.2], "rev-vdW-DF2": [4.3, 4.2, 4.2, 4.2], "optB88-vdW": [4.3, 4.2, 4.2, 4.2], "spread": [0.0, 0.0, 0.0, 0.0]}}, {"equation": "SiH₂(NEt₂)₂ → C₈H₂₁N₂Si* + H*, by C–H scission", "vibrations": "calculated and estimated", "over_its_transition_state_from_the_bound_molecule": {"log10_prefactor_per_second_at_250_C": 13.3, "log10_rate_constant_per_second": {"r²SCAN+rVV10": [6.0, 7.4, 8.4, 9.1], "rev-vdW-DF2": [6.4, 7.7, 8.6, 9.3], "optB88-vdW": [5.2, 6.7, 7.8, 8.6], "spread": [1.2, 1.0, 0.8, 0.7]}}, "log10_rate_per_site_per_second_if_it_were_the_only_reaction": {"r²SCAN+rVV10": [4.3, 4.2, 4.2, 4.2], "rev-vdW-DF2": [4.3, 4.2, 4.2, 4.2], "optB88-vdW": [4.2, 4.2, 4.2, 4.2], "spread": [0.1, 0.0, 0.0, 0.0]}}]}, "notes_on_the_results": {"doubts": ["The bound molecule comes within 2.4 Å of its periodic image, so its energy includes that contact."]}, "run_times": ["placing of the adsorbate's starts, by geometry alone: 6 s on 4 vCPUs (AMD EPYC).", "relaxations with a learned potential, and not DFT, 2 runs (97 atoms): 1 to 40 s each on one shared H100.", "anneals by molecular dynamics, and relaxations with a learned potential, and not DFT, 3 runs (97 atoms): 46 to 77 s each on one shared H100.", "search for poses with the learned potential PET-MAD-S 1.6.0 and D3 (97 atoms): 1,710 s on 16 vCPUs (AMD EPYC).", "r²SCAN+rVV10 relaxation, with the learned potential PET-MAD choosing the steps, 9 runs (64 to 97 atoms): 107 to 576 s each on 16 vCPUs (AMD EPYC, Intel Xeon).", "r²SCAN+rVV10 single point, with a search for lower electronic states, 9 runs (64 to 97 atoms): 547 to 2,320 s each on 16 vCPUs (AMD EPYC, Intel Xeon).", "r²SCAN+rVV10 relaxation of a molecule in the DFT code, with the learned potential PET-MAD choosing the steps (33 atoms): 42 s on 16 vCPUs (AMD EPYC).", "r²SCAN+rVV10 single point of a molecule in the DFT code, with a search for lower electronic states (33 atoms): 33 s on 16 vCPUs (AMD EPYC).", "search for the step's paths with the learned potential PET-MAD and D3(BJ), 3 runs (97 atoms): 1,083 to 2,951 s each on 16 vCPUs (AMD EPYC, Intel Xeon).", "r²SCAN+rVV10 search for saddles and their ends in the DFT code, with the learned potential PET-MAD choosing the steps, 2 runs (97 atoms): 744 to 5,842 s each on 32 vCPUs (AMD EPYC, Intel Xeon).", "rev-vdW-DF2 single point of a molecule in the DFT code, with a search for lower electronic states (33 atoms): 20 s on 16 vCPUs (AMD EPYC).", "optB88-vdW single point of a molecule in the DFT code, with a search for lower electronic states (33 atoms): 21 s on 16 vCPUs (AMD EPYC).", "RPBE single point of a molecule in the DFT code, with a search for lower electronic states (33 atoms): 42 s on 16 vCPUs (Intel Xeon).", "rev-vdW-DF2 single point, with a search for lower electronic states, 3 runs (64 to 97 atoms): 331 to 805 s each on 16 vCPUs (AMD EPYC, Intel Xeon).", "optB88-vdW single point, with a search for lower electronic states, 3 runs (64 to 97 atoms): 370 to 1,201 s each on 16 vCPUs (AMD EPYC).", "RPBE single point, with a search for lower electronic states, 3 runs (64 to 97 atoms): 315 to 398 s each on 16 vCPUs (AMD EPYC).", "rev-vdW-DF2 single points on 3 structures in the DFT code, with a search for lower electronic states (97 atoms): 3,506 s on 16 vCPUs (Intel Xeon).", "optB88-vdW single points on 3 structures in the DFT code, with a search for lower electronic states (97 atoms): 3,511 s on 16 vCPUs (Intel Xeon).", "RPBE single points on 3 structures in the DFT code, with a search for lower electronic states (97 atoms): 1,123 s on 16 vCPUs (AMD EPYC).", "r²SCAN+rVV10 force constants by finite differences in the DFT code, 7 runs (33 to 97 atoms): 2,786 to 10,280 s each on 16 vCPUs (AMD EPYC, Intel Xeon)."]}